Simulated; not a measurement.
{"formula": "Sr2Zn4Ga3Sn", "space_group": "P-4m2", "property": "surface energy and work function", "of": {"face": "(0 0 1)", "terminations": ["half a plane of Zn, with Sr at 1.24 Å beneath it as cut", "half a plane of Zn, with GaSn at 1.60 Å beneath it as cut"]}, "method": {"name": "r²SCAN on a slab", "program": "dft", "known_error": "In our r²SCAN tests, work functions were 0.2 eV too low on average and up to 0.7 (37 faces of 16 crystals), and five elements' mean surface energies within 21% of measurement; compounds' are untested."}, "notes": ["The surface stress is rough: in our test on one face of a metal, it went from 0.8 to 1.9 N/m with the mesh and the thickness.", "The cut leaves half of one plane on each side, and a face that ends in a whole plane can have very different values.", "The cut breaks 10.4 Sr–Ga (3.60 Å), 10.4 Sr–Sn (3.60 Å), 10.4 Sr–Zn (3.34 Å), 7.8 Zn–Ga (2.50 to 2.72 Å) and 5.2 Zn–Sn (2.72 Å) bonds per nm², for the two new faces together.", "The slab's two sides differ, so its energy and stress are their means, and any pair of numbers is in the order of the terminations.", "The slab is bare and stoichiometric. A learned potential (PET-OMat) chose its cut and starting positions, from which r²SCAN relaxed it, with its middle held. A reconstruction may have been missed, and no other thickness was tried.", "The values leave out spin–orbit coupling."], "structure": {"cell": {"a": 4.387, "c": 10.981}, "sites": [["Sr", "2g", 0, 0.5, 0.2406], ["Zn", "1a", 0, 0, 0], ["Zn", "1b", 0.5, 0.5, 0], ["Zn", "2g", 0, 0.5, 0.6461], ["Ga", "1c", 0.5, 0.5, 0.5], ["Ga", "2g", 0, 0.5, 0.8739], ["Sn", "1d", 0, 0, 0.5]], "relaxed_in": "r²SCAN", "starting_structure": "a calculated one from the Alexandria database", "slab": {"atoms": 20, "thickness_A": 11.0, "surface_cell": {"a": 6.2, "b": 6.2, "gamma": 90.0}}}, "values": {"mean_surface_energy_J_per_m2": 1.04, "work_function_eV": [3.41, 4.43], "mean_tensile_surface_stress_averaged_over_directions_N_per_m": 0.2, "outer_atoms_move_out_from_slab_middle_A": [{"Zn": -0.06}, {"Zn": -0.75}]}, "ground_state": {"method": "r²SCAN", "program": "dft", "energy_above_hull_meV_per_atom": 44, "magnetic_order": "none"}, "notes_on_the_results": {"notes": ["Another cut of this face gives 1.04 J/m², as the mean of its two sides."]}, "run_times": {"this_property": ["The learned potential PET-OMat, first guess at the structure, which DFT may not use (10 atoms): 9 s on 4 vCPUs (Intel Xeon).", "The learned potential PET-OMat, screening and relaxations of candidate slabs, 3 runs (at most 112 atoms): from 30 s (1 face) to 5.2 min (13 faces) on 16 vCPUs, summing to 6.4 min.", "r²SCAN relaxation in a fixed cell, 4 runs (cell with vacuum): from 22 s (20 atoms, 36 k-points, 4 steps) to 45 s (30 atoms, 36 k-points, 5 steps) on 16 vCPUs, summing to 2.2 min.", "r²SCAN single point, 7 runs: from 9 s (10 atoms, 1,014 k-points) to 2.0 min (30 atoms, 65 k-points, cell with vacuum) on 16 vCPUs, summing to 5.8 min.", "r²SCAN single point (10 atoms, 169 k-points, cell with vacuum): 1.9 min on 4 vCPUs (Intel Xeon).", "Together these used 4.0 vCPU-hours.", "These runs were for 4 cuts of its faces together."]}}